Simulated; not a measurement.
{"formula": "C6H16Cl2N2Pd", "space_group": "Cc", "property": "effective masses", "method": {"name": "r²SCAN+rVV10 without spin–orbit coupling or phonons, as the bare bands' conductivity masses, averaged over each edge's carriers at 300 K", "program": "The DFT code and BoltzTraP2 26.3.1"}, "notes": ["A carrier's mass is the harmonic mean over directions.", "The distance to the next band is the least at one k-point, among the states within 0.1 eV of the edge.", "A density-of-states mass gives the effective density of states at 300 K, and can lie under the conductivity mass where a band isn't parabolic.", "Values are capped at 50 mₑ. A heavier mass is only rough, and the interpolation's noise can make it far too light.", "Coordinates of k are in the reciprocal axes of the conventional cell.", "The remaining notes are on the crystal's structure and ground state.", "In a crystal of molecules, the gap in r²SCAN+rVV10 was typically 35 to 45% narrower than by G₀W₀ in our tests."], "structure": {"cell": {"a": 15.931, "b": 5.856, "c": 11.736, "beta": 114.75}, "sites": [["N", "4a", 0, 0.0191, 0], ["N", "4a", 0.1847, 0.1516, 0.1422], ["H", "4a", 0.0162, 0.2659, 0.877], ["H", "4a", 0.0547, 0.2312, 0.419], ["H", "4a", 0.0898, 0.2529, 0.5833], ["H", "4a", 0.1479, 0.122, 0.9488], ["H", "4a", 0.1976, 0.1318, 0.7607], ["H", "4a", 0.2031, 0.4482, 0.0535], ["H", "4a", 0.2199, 0.1006, 0.5392], ["H", "4a", 0.2527, 0.1231, 0.3385], ["H", "4a", 0.2616, 0.4485, 0.2206], ["H", "4a", 0.3022, 0.0416, 0.7532], ["H", "4a", 0.3042, 0.2784, 0.1298], ["H", "4a", 0.3666, 0.4797, 0.9932], ["H", "4a", 0.4054, 0.25, 0.927], ["H", "4a", 0.4071, 0.2399, 0.3831], ["H", "4a", 0.4379, 0.4613, 0.3022], ["H", "4a", 0.4506, 0.2819, 0.0926], ["Pd", "4a", 0.0598, 0.2459, 0.1473], ["C", "4a", 0.0766, 0.1332, 0.5062], ["C", "4a", 0.1607, 0.0074, 0.0277], ["C", "4a", 0.2377, 0.0159, 0.2564], ["C", "4a", 0.2421, 0.3456, 0.1362], ["C", "4a", 0.4255, 0.3739, 0.0039], ["C", "4a", 0.4633, 0.3451, 0.3828], ["Cl", "4a", 0.1352, 0.4985, 0.3102], ["Cl", "4a", 0.4184, 0.1626, 0.6492]], "relaxed_in": "r²SCAN+rVV10", "starting_structure": "a measured one from the Crystallography Open Database"}, "values": {"electron_mass_mₑ": 4.3, "electron_masses_by_direction_mₑ": {"at 3° from a": 1.8, "along b": 9.6, "at 3° from the normal to the ab plane": 35}, "electron_density_of_states_mass_mₑ": 8.2, "effective_density_of_conduction_states_at_300_K_per_cm3": 5.9e+20, "conduction_bottom_at": "zone-boundary point k = (1, 0, 0)", "distance_to_the_next_conduction_band_eV": 0.0, "hole_mass_mₑ": 12, "hole_masses_by_direction_mₑ": {"at 2° from c": 6.9, "at 2° from the normal to the bc plane": 12, "along b": "over 50"}, "hole_density_of_states_mass_mₑ": 9.6, "effective_density_of_valence_states_at_300_K_per_cm3": 7.5e+20, "valence_top_at": "Γ", "distance_to_the_next_valence_band_eV": 0.0}, "ground_state": {"method": "r²SCAN+rVV10", "program": "dft", "energy_above_hull_meV_per_atom": 156, "magnetic_order": "none"}, "notes_on_the_results": {"notes": ["Holes, whose edge lies at Γ: 6.91 mₑ at 2° from c, 12.5 at 2° from the normal to the bc plane and 64 along b, with a harmonic mean of 12.5. Their density-of-states mass, with all bands and valleys, is 9.62 mₑ. At the edge's own wavevector, the next band lies 0.13 eV lower. Among the states within 0.1 eV of the edge, that vertical distance falls to zero."], "on_the_method": {"known_error": "We have no test on crystals of molecules or on bands as narrow as its electrons' and holes', whose masses depend strongly on the functional, and whose real carriers often hop as small polarons."}}, "run_times": {"this_property": ["r²SCAN+rVV10 single point with band energies, 6 runs (54 atoms, 24 k-points): from 11 s (bands at 36 k-points) to 4.7 min (bands at 320 k-points) on 16 vCPUs, summing to 12 min.", "BoltzTraP2, band interpolation and Boltzmann transport (54 atoms, 10 bands, 536 irreducible k-points): 12 s on 4 vCPUs (Intel Xeon).", "Together these used 3.2 vCPU-hours."]}}